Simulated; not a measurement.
{"formula": "RbCr3S5", "space_group": "C2/m", "property": "surface energy and band edges", "of": {"face": "(1 0 0)", "terminations": ["RbS, with Cr at 1.32 Å and S at 2.48 Å beneath it as cut", "RbS, with Cr at 1.32 Å and S at 2.54 Å beneath it as cut"]}, "method": {"name": "r²SCAN on a slab, with HSE06 for the band edges that are marked so", "program": "dft"}, "notes": ["The cut parts a slightly buckled plane of atoms, and a face that ends in the whole plane can have very different values.", "The cut breaks 23.2 Rb–S (3.28 to 3.47 Å) and 4.6 Cr–S (2.35 Å) bonds per nm², for the two new faces together.", "The slab's two sides differ, so its energy and stress are their means, and any pair of numbers is in the order of the terminations.", "The slab is bare and stoichiometric. A learned potential (PET-OMat) chose its cut and starting positions, from which r²SCAN relaxed it, with its middle held.", "The remaining notes are on the crystal's structure and ground state.", "r²SCAN can choose the wrong magnetic order, or give one to a crystal that really has none."], "caution": "Some of these results are doubtful; see the notes after them.", "structure": {"cell": {"a": 19.538, "b": 3.533, "c": 12.197, "beta": 123.03}, "sites": [["Rb", "4i", 0.246, 0, 0.3332], ["Cr", "2a", 0, 0, 0], ["Cr", "2c", 0, 0, 0.5], ["Cr", "4i", 0.3363, 0, 0.1112], ["Cr", "4i", 0.486, 0, 0.731], ["S", "4i", 0.0755, 0, 0.8936], ["S", "4i", 0.0912, 0, 0.4175], ["S", "4i", 0.2427, 0, 0.8836], ["S", "4i", 0.4207, 0, 0.8476], ["S", "4i", 0.425, 0, 0.3494]], "relaxed_in": "r²SCAN", "starting_structure": "a calculated one from the Materials Project", "slab": {"atoms": 108, "thickness_A": 24.6, "surface_cell": {"a": 3.53, "b": 24.39, "gamma": 90.0}}}, "values": {"mean_surface_energy_J_per_m2": null, "ionisation_energy_eV": null, "electron_affinity_eV": null}, "ground_state": {"method": "r²SCAN", "program": "dft", "energy_above_hull_meV_per_atom": 0, "magnetic_order": "antiferromagnetic", "kind_of_order_is_decided_in_this_method": false}, "notes_on_the_results": {"notes": ["The slab, or the cell that it's set against, may not have kept the crystal's state of spins and orbitals, since the slab has under a quarter of that cell's gap. So its figures are unreliable, and none is given as a value.", "The remaining notes are on the crystal's structure and ground state.", "The magnetic order is undecided, since the lowest states are too close to rank with confidence.", "In its magnetic order, a distortion shifts atoms by up to 0.03 Å, which is averaged out in the structure that is given.", "Without a U, the gap in r²SCAN of a compound with moments on an open d shell can be several times too narrow."], "on_the_method": {"known_error": "None applies, since it gives no value."}}, "run_times": {"this_property": ["The learned potential PET-OMat, first guess at the structure, which DFT may not use (36 atoms): 9 s on 4 vCPUs (Intel Xeon).", "The learned potential PET-OMat, screening and relaxations of candidate slabs, 4 runs: from 1.8 min (at most 96 atoms, 1 face) to 4.3 min (at most 200 atoms, 7 faces) on 16 vCPUs, summing to 12 min.", "r²SCAN single point, 26 runs (spin-polarised): from 16 s (36 atoms, 18 k-points) to 9.8 min (108 atoms, 48 k-points, cell with vacuum) on 16 vCPUs (AMD EPYC), summing to 81 min.", "r²SCAN single point, 2 runs (spin-polarised): 4.1 min (72 atoms, 192 k-points) and 11 min (144 atoms, 48 k-points, cell with vacuum) on 32 vCPUs.", "r²SCAN single point, 2 runs (spin-polarised): 4.2 min (36 atoms, 336 k-points) and 8.9 min (72 atoms, 48 k-points, cell with vacuum) on 16 vCPUs.", "r²SCAN single point (36 atoms, 80 k-points, spin-polarised): 4 s on one H100 GPU.", "r²SCAN relaxation in a fixed cell, 2 runs (72 atoms, spin-polarised, cell with vacuum): 1.8 min (5 k-points, 5 steps) and 4.8 min (22 k-points, 4 steps) on 16 vCPUs (AMD EPYC).", "r²SCAN relaxation in a fixed cell, 2 runs (spin-polarised, cell with vacuum, 5 steps): 6.3 min (108 atoms, 22 k-points) and 6.9 min (144 atoms, 12 k-points) on 32 vCPUs (AMD EPYC).", "r²SCAN relaxation in a fixed cell, 5 runs (spin-polarised, cell with vacuum): from 76 s (72 atoms, 5 k-points, 4 steps) to 4.8 min (108 atoms, 7 k-points, 5 steps) on 16 vCPUs (AMD EPYC), summing to 14 min.", "HSE06 single point with band energies (36 atoms, 12 k-points, bands at 5 k-points, spin-polarised): 96 s on 32 vCPUs (AMD EPYC).", "r²SCAN single point with band energies, 4 runs (spin-polarised): from 12 s (36 atoms, 12 k-points, bands at 1 k-point) to 14 min (144 atoms, 12 k-points, bands at 17 k-points, cell with vacuum) on 16 vCPUs (AMD EPYC), summing to 31 min.", "HSE06 single point, 4 runs (72 atoms, spin-polarised, cell with vacuum): from 12 min (5 k-points) to 15 min (6 k-points) on 16 vCPUs (AMD EPYC), summing to 54 min.", "Together these used 72 vCPU-hours and 4 s of an H100.", "These runs were for 6 cuts of its faces together."]}}